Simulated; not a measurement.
{"title": "A matched pair for the selective deposition of Mo: MoCl₅, with PhSH as the inhibitor, on TiN(100) and on Al₂O₃", "precursor": "MoCl₅ [molybdenum pentachloride]", "inhibitor": "PhSH [benzenethiol]", "co-reactant": "H₂ [hydrogen]", "series": ["Selective deposition: MoCl₅ [molybdenum pentachloride], after each inhibitor, on two surfaces. The first is bare TiN(100), and the second is amorphous Al₂O₃ with 7.2 OH per nm²"], "method": "Plane-wave PAW DFT, on periodic slabs. Learned potentials quenched any glass and proposed the poses and paths, and r²SCAN+rVV10 refined the lowest, so it gives the structures, bond lengths and charges. The other functionals' energies are single points on those structures, with hybrids only where the slab has a gap. A lower pose or path may exist, and only a few sorts of first reaction were searched. On a layer those were up to three sorts at what is left of the surface, and one attack on the inhibitor.", "known_errors": "Such calculations failed our test of whether they predict a measured selectivity. A kinetic rule, which we fixed beforehand, turned their energies into a call of growth on one surface, on the other, or with no selectivity. It was right for 22 of 50 published cases (44%), where always saying “no selectivity” is right for 25. Of the 25 selective cases it got 6 and had 3 backwards, and it called 9 of the other 25 selective. Where all the functionals agreed it was right for 19 of 38. On 24 further cases it got 11, as does that same guess. This tests the slabs, the energies and that rule together, and says nothing of any one energy's accuracy. The simpler comparisons of rates that are given here weren't tested themselves, and neither they nor the methods' agreement should be read as a forecast of whether or where a film grows. Each surface is one small, ideal patch, which is taken to stay as it is. A rate is that of the most reactive site that was found, however scarce, so a face with few such sites can seem as reactive as one with many. Steps, grain boundaries, dirt, later reactions, the precursor's decomposition in the gas and the growth of nuclei are left out, so a ratio of first steps' rates isn't a film's selectivity. This method's transition states missed our check against measurements: r²SCAN+rVV10 put 18 of 19, mostly of small molecules on silicon and metals, lower against the gas than experiments do, and was off by 0.38 eV on average (76% of their mean size, or 3.7 decades in a rate at 250 °C), and rev-vdW-DF2 by 0.30 eV (59%). A second check judged r²SCAN+rVV10's mean errors by pass marks that we fixed beforehand. Its measurements are mostly of small molecules, and its desorptions mostly of weakly bound ones, near 200 K. The 55 free-energy barriers to desorption from metals were 22% off, mostly too high, which passes, but is no better than guessing one value for all (rev-vdW-DF2 was 30% off, mostly too low, and misses). Without Au and Ag r²SCAN+rVV10's error is 32%, which would miss. The 31 on bare oxides and graphite were 18% off, which passes (rev-vdW-DF2 was 29% off, and misses). The 20 prefactors of desorption were 1.5 decades off, mostly too high, which only just passes, but is no better than guessing one value for all. The 16 free-energy barriers to a first reaction on metals were 26% off, mostly too low, which misses (rev-vdW-DF2 was 26% off, mostly too low, and misses). The 14 free-energy barriers to a layer's decomposition on metals were 51% off, mostly too high, which misses, and is no better than guessing one value for all (rev-vdW-DF2 was 50% off, and misses). The worst was four times too high, in a perfect layer that left its fragments no free site, and 3 more layers gave no value. The 10 chances that a precursor reacts at a collision were 4.2 decades off, too high in 8, which misses, and is no better than guessing one value for all (rev-vdW-DF2 was 4.0 decades off, too high in 8, and misses). About half of those references are our estimates from the dose that saturates a face, whereas the calculation is for its best site. The 12 chances that H₂ or CH₄ reacts at a collision with a metal were 1.6 decades off, too high in 12, which passes (rev-vdW-DF2 was 1.0 decades off, too high in 10, and passes). The 43 full layers' densities were 27% off, which misses. On metals the outcome was right for 42 of 43 molecules that react on heating, and 18 of 27 that leave whole, which misses. Another 5 of its slowest cases hadn't ended. No rate was checked for a precursor of Mo, Ru or Hf, on a native oxide, or for any precursor on a layer. The Al₂O₃ slab isn't in its lowest form. The values here count from the slab as it was prepared, unless they say otherwise.", "definitions": "Energies are electronic ones, in eV, with no zero-point term. A binding energy, a top and a reaction energy count from the surface and the molecule apart, and are negative where they lie lower. A reaction's top is its highest saddle, or what stands in for one, and its products may lie higher still. Its barrier is that top above the whole molecule's bound state, as it's given. No barrier was searched between that state and the gas or a path's start, so the desorption barrier is taken as the binding's size. A reaction's values are those of the site where its path was followed, and its product may lie lower at another. A table of the fastest reaction's rates takes each method's own fastest at each temperature. But on a layer each reaction's way in from the gas was followed too, and gives the top where it's the harder step. A layer's loss counts from the intact layer, with any co-reactant apart. It's that of one of the better-held molecules, so a weaker one may go sooner, and the last ones later. A method that has no value for it is given r²SCAN+rVV10's in the fates. Those and the uptakes are a freshly dosed layer's, before any co-reactant. A star marks what is bound to the surface, and ·H a molecule or ligand that has taken up a hydrogen.", "rates": {"about": "Rates are by transition-state theory, from each named method's energies on r²SCAN+rVV10's structures, with a value for each temperature. The spread is the range of the methods' logarithms. rev-vdW-DF2 and optB88-vdW are close kin, so their agreement shows little. Gases are ideal, with their translation, rigid rotation, symmetry number and spin. Calculated vibrations are r²SCAN+rVV10's harmonic ones, of the whole molecule and of the surface's light atoms that it engages. A small imaginary one counts as real, and any under 50 cm⁻¹ is raised to that. Vibrations from the clean face are r²SCAN+rVV10's harmonic ones for the same sort of state without the inhibitor, so they leave out any entropy that crowding takes. Estimated vibrations come from a rule of ours, which turns a gas's rigid motions into soft vibrations and is fitted to calculated ones, so their prefactors are only typical ones. On 919 calculated states, most of them outside that fit, it misses the free energy's thermal part by 12% on average (about 13-fold in a rate at 280 °C), and by far more with bulky ligands, so it's shifted to match a like calculated state where there is one. Every site is taken to cover 0.2 nm², to match the calculated one, to ignore its neighbours and to trap each molecule that strikes it while it's empty. Desorption follows from that by detailed balance. “At once” marks a constant over kT/h, about 10¹³ s⁻¹, where this theory fails and no spread is given. A reaction's rate is how fast an unreacted site is converted for good, if that were its only reaction. A product can fall back until its by-product leaves, or until a further step uses it up, which is assumed to take a second. Only the time that a site spends unreacted is counted, unless a reaction's note says otherwise, so a rate can exceed that step's. A layer's group that leaves as a molecule counts as lost only once it's in the gas. An H atom that splits off an arriving molecule on a metal is assumed not to return. The rate includes the wait for a molecule, so it can't exceed the collisions, and methods that all reach that limit may still differ on the barrier. Tunnelling, other conformers and a weakly bound molecule's free gliding are left out, so the spread isn't the whole error. These are single steps on an ideal face, and not rates of growth.", "celsius": [250, 400, 550], "pressures_Pa": {"precursor": 10, "inhibitor": 100, "co-reactant": 100}}, "surfaces": {"TiN(100)": {"is": "bare TiN(100)", "work_function_eV": {"r²SCAN+rVV10": 2.79}}, "Al₂O₃": {"is": "amorphous Al₂O₃ with 7.2 OH per nm²", "note": "This is one patch of 1.1 nm² of one glass, whose sites differ from each other and from other patches'.", "its_form_here": "These are the values of another form of the surface, 0.15 eV below the prepared one in r²SCAN+rVV10, to which it relaxed once a molecule was taken off.", "slab's_band_edges_from_the_vacuum_eV": {"r²SCAN+rVV10": {"highest_filled": -6.02, "lowest_empty": -1.62}, "HSE06-D3(BJ)": {"highest_filled": -6.81, "lowest_empty": -1.44}}}}, "precursor_on_the_clean_surfaces": {"TiN(100)": {"cell": "1.16 nm², 104 atoms before the gas, 3×3 k-points and 510 eV", "whole_molecule": {"held_by": "4 bonds between its Cl and the face's Ti and 1 bond between its Mo and the face's N", "shortest_distances_Å": {"its Cl to the face's Ti": 2.42, "its Mo to the face's N": 2.23}, "its_most_stretched_bond": "Mo–Cl, by 10%", "bader_charge_of_the_bound_molecule_e": -1.43, "binding_energy_eV": {"r²SCAN+rVV10": -6.57, "rev-vdW-DF2": -5.69, "optB88-vdW": -5.89, "spread": "0.88 eV (13%)"}, "vibrations": "calculated", "desorption": {"log10_prefactor_per_second_at_400_C": 18.9, "log10_rate_constant_per_second": {"r²SCAN+rVV10": [-43.1, -29.3, -20.5], "rev-vdW-DF2": [-34.6, -22.7, -15.1], "optB88-vdW": [-36.6, -24.2, -16.4], "spread": [8.5, 6.6, 5.4]}}}, "fastest_reaction_by_r²SCAN+rVV10_at_400_C": {"equation": "MoCl₅ → MoCl₄* + Cl*", "doubts": ["Some of these results are doubtful; see the notes after them."], "sort": "scission of its Mo–Cl bond", "lengths_at_its_top_Å": {"Mo–Cl, parting": 3.46}, "bader_charge_of_the_gas's_atoms_at_its_end_e": -1.78, "reaction_energy_eV": {"r²SCAN+rVV10": -6.79, "rev-vdW-DF2": -5.97, "optB88-vdW": -6.19, "spread": "0.82 eV (12%)"}, "vibrations": "calculated", "log10_prefactor_per_second_at_400_C": 12.8, "notes_on_the_results": {"doubts": ["By r²SCAN+rVV10 at 400 °C its product mostly falls back, so its rate rests on the assumed further step, and would be higher if that is quicker."]}}}}, "inhibitor_on_the_clean_surfaces": {"TiN(100)": {"cell": "1.16 nm², 104 atoms before the gas, 3×3 k-points and 510 eV", "whole_molecule": {"held_by": "1 bond between its S and the face's Ti", "shortest_distances_Å": {"its S to the face's Ti": 2.71}, "bader_charge_of_the_bound_molecule_e": -0.1, "binding_energy_eV": {"r²SCAN+rVV10": -1.2, "rev-vdW-DF2": -1.03, "optB88-vdW": -1.18, "spread": "0.17 eV (14%)"}, "vibrations": "calculated", "desorption": {"log10_prefactor_per_second_at_400_C": 17.2, "log10_rate_constant_per_second": {"r²SCAN+rVV10": [6.8, 9.1, 10.6], "rev-vdW-DF2": [8.4, 10.4, 11.6], "optB88-vdW": [7.0, 9.3, 10.7], "spread": [1.6, 1.3, 1.0]}}}, "fastest_reaction_by_r²SCAN+rVV10_at_400_C": {"equation": "PhSH → SPh* + H*, by S–H scission, with the H going to the face's N", "doubts": ["Some of these results are doubtful; see the notes after them."], "sort": "scission of its S–H bond at the face's N", "lengths_at_its_top_Å": {"S–H, parting": 1.5, "H–N, forming": 1.56}, "bader_charge_of_the_gas's_atoms_at_its_end_e": -0.32, "reaction_energy_eV": {"r²SCAN+rVV10": -1.52, "rev-vdW-DF2": -1.23, "optB88-vdW": -1.37, "spread": "0.29 eV (19%)"}, "vibrations": "calculated", "log10_prefactor_per_second_at_400_C": 12.5, "notes_on_the_results": {"doubts": ["By r²SCAN+rVV10 at 400 °C its H could return within a second, so its rate holds only if that H is carried off."]}}, "other_reactions": [{"equation": "PhSH → SPh* + H*, by S–H scission, on the face's metal atoms", "doubts": ["Some of these results are doubtful; see the notes after them."], "r²SCAN+rVV10": {"reaction_energy_eV": -2.08}, "notes_on_the_results": {"doubts": ["Its reaction energy is that of a lower form of the product, to which no way was calculated."]}}, {"equation": "PhSH → SH* + C₆H₅*", "r²SCAN+rVV10": {"reaction_energy_eV": -1.65}, "notes_on_the_results": {"doubts": ["At 400 °C its product mostly falls back."]}}]}, "Al₂O₃": {"cell": "1.11 nm², 111 atoms before the gas, 1×1 k-points and 540 eV", "whole_molecule": {"held_by": "1 bond between its S and the face's Al", "shortest_distances_Å": {"its S to the face's Al": 2.67}, "bader_charge_of_the_bound_molecule_e": 0.05, "binding_energy_eV": {"r²SCAN+rVV10": -1.07, "rev-vdW-DF2": -0.98, "optB88-vdW": -1.18, "HSE06-D3(BJ)": -1.21, "ωB97M-V": -1.13, "spread": "0.23 eV (21%)"}, "vibrations": "calculated", "desorption": {"log10_prefactor_per_second_at_400_C": 17.3, "log10_rate_constant_per_second": {"r²SCAN+rVV10": [8.4, 10.4, 11.6], "rev-vdW-DF2": [9.3, 11.1, 12.2], "optB88-vdW": [7.3, 9.6, 10.9], "HSE06-D3(BJ)": [7.0, 9.4, 10.8], "ωB97M-V": [7.8, 9.9, 11.2], "spread": [2.3, 1.7, 1.4]}}}, "fastest_reaction_by_r²SCAN+rVV10_at_400_C": {"equation": "OH* + PhSH → SPh* + H₂O", "sort": "condensation of its S–H with the face's O–H group", "lengths_at_its_top_Å": {"S–H, parting": 1.95, "H–O, forming": 1.04, "Al–S, forming": 2.94}, "reaction_energy_with_the_by_product_in_the_gas_eV": {"r²SCAN+rVV10": 0.01, "rev-vdW-DF2": 0.04, "optB88-vdW": -0.06, "HSE06-D3(BJ)": -0.23, "ωB97M-V": -0.07, "spread": "0.27 eV"}, "the_same_with_the_product_settled_to_a_lower_form_which_the_rates_do_not_use_eV": {"r²SCAN+rVV10": -0.12, "rev-vdW-DF2": -0.05, "optB88-vdW": -0.16, "HSE06-D3(BJ)": -0.39, "ωB97M-V": -0.22, "spread": "0.34 eV (283%)"}, "desorption_barrier_of_the_by_product_eV": {"r²SCAN+rVV10": 0.5, "rev-vdW-DF2": 0.39, "optB88-vdW": 0.44, "HSE06-D3(BJ)": 0.36, "ωB97M-V": 0.47, "spread": "0.14 eV (28%)"}, "vibrations": "calculated", "log10_prefactor_per_second_at_400_C": 11.1, "notes_on_the_results": {"doubts": ["A path with a saddle 0.54 eV lower was passed over, for its poorer product or its other stages."]}}, "other_reactions": [{"equation": "PhSH → SPh* + H*, by S–H scission", "r²SCAN+rVV10": {"reaction_energy_eV": -0.91}, "notes_on_the_results": {"doubts": ["At 400 °C its product mostly falls back."]}}]}}, "inhibitor_layers": {"TiN(100)": {"form": "a layer of C₆H₅S from PhSH, held by S–Ti bonds (PhSH → C₆H₅S* + ½ H₂)", "molecules_in_the_cell": 5, "molecules_per_nm2": 2.8, "height_Å": 4.6, "bonds_to_the_face": {"S–Ti": {"for_each_molecule": 1.2, "mean_Å": 2.53}}, "share_of_the_face_hidden_from_above": 0.94, "widest_opening_from_above_Å": 1.2, "widest_opening_with_one_missing_Å": 2.6, "energy_of_adding_the_first_eV": {"r²SCAN+rVV10": -2.12, "rev-vdW-DF2": -1.83, "optB88-vdW": -2.0, "spread": "0.29 eV (14%)"}, "loss_by_H₂": {"equation": "C₆H₅S* + H₂ → PhSH + H*", "doubts": ["Some of these results are doubtful; see the notes after them."], "note": "In r²SCAN+rVV10 its top is crossed far faster than this, and the rate is set by the escape of what leaves.", "reaction_energy_with_the_by_product_adsorbed_eV": {"r²SCAN+rVV10": 0.7, "rev-vdW-DF2": 0.7, "optB88-vdW": 0.73, "spread": "0.03 eV (4%)"}, "reaction_energy_with_the_by_product_in_the_gas_eV": {"r²SCAN+rVV10": 2.27, "rev-vdW-DF2": 2.08, "optB88-vdW": 2.34, "spread": "0.26 eV (11%)"}, "vibrations": "calculated", "log10_rate_per_molecule_per_second": {"r²SCAN+rVV10": [-12.4, -7.7, -4.7], "rev-vdW-DF2": [-10.6, -6.3, -3.6], "optB88-vdW": [-13.1, -8.2, -5.1], "spread": [2.5, 1.9, 1.5]}, "notes_on_the_results": {"doubts": ["The layer is crowded, in that its weakest molecule gains 0.7 eV less than a lone one in r²SCAN+rVV10. Any one molecule's loss can relieve that, so a fast loss may only thin the layer."]}}}, "Al₂O₃": {"form": "a layer of C₆H₅S from PhSH, held by S–Al bonds, in place of some of the face's OH (PhSH + OH* → C₆H₅S* + H₂O)", "molecules_in_the_cell": 3, "molecules_per_nm2": 2.7, "height_Å": 3.5, "bonds_to_the_face": {"S–Al": {"for_each_molecule": 1.0, "mean_Å": 2.28}}, "share_of_the_face_hidden_from_above": 0.85, "widest_opening_from_above_Å": 2.5, "widest_opening_with_one_missing_Å": 2.9, "face's_protons_left_in_the_cell": {"O–H": 5}, "energy_of_adding_the_first_eV": {"r²SCAN+rVV10": -0.19, "rev-vdW-DF2": -0.18, "optB88-vdW": -0.3, "HSE06-D3(BJ)": -0.48, "ωB97M-V": -0.27, "spread": "0.30 eV (158%)"}, "loss_by_heat": {"equation": "C₆H₅S* + H* → PhSH", "doubts": ["Some of these results are doubtful; see the notes after them."], "reaction_energy_with_the_by_product_in_the_gas_eV": {"r²SCAN+rVV10": 0.65, "rev-vdW-DF2": 0.52, "optB88-vdW": 0.67, "HSE06-D3(BJ)": 0.85, "ωB97M-V": 0.69, "spread": "0.33 eV (51%)"}, "vibrations": "calculated", "log10_rate_per_molecule_per_second": {"r²SCAN+rVV10": [10.6, 11.6, 12.0], "rev-vdW-DF2": [11.4, 12.0, 12.2], "optB88-vdW": [9.4, 11.1, 12.0], "HSE06-D3(BJ)": [9.7, 11.0, 11.5], "ωB97M-V": [9.8, 10.7, 11.2], "spread": [2.0, 1.3, 1.0]}, "notes_on_the_results": {"doubts": ["The layer is crowded, in that its weakest molecule gains 0.5 eV less than a lone one in r²SCAN+rVV10. Any one molecule's loss can relieve that, so a fast loss may only thin the layer."]}}, "loss_by_H₂": {"equation": "C₆H₅S* + H₂ → PhSH + H*", "doubts": ["Some of these results are doubtful; see the notes after them."], "reaction_energy_with_the_by_product_in_the_gas_eV": {"r²SCAN+rVV10": 1.75, "rev-vdW-DF2": 1.68, "optB88-vdW": 1.93, "HSE06-D3(BJ)": 1.9, "ωB97M-V": 1.83, "spread": "0.25 eV (14%)"}, "vibrations": "calculated", "log10_rate_per_molecule_per_second": {"r²SCAN+rVV10": [-8.9, -6.2, -4.5], "rev-vdW-DF2": [-9.5, -6.6, -4.8], "optB88-vdW": [-10.3, -7.0, -5.1], "HSE06-D3(BJ)": [-9.8, -6.2, -4.4], "ωB97M-V": [-10.5, -7.4, -5.5], "spread": [1.6, 1.2, 1.1]}, "notes_on_the_results": {"doubts": ["A stretch of its way has no located saddle, and a higher one may lie there.", "This is of H₂'s binding. One of the face's protons moved to, or well towards, another atom under the bound molecule. The binding includes that, and no barrier to it was searched for.", "The layer is crowded, in that its weakest molecule gains 0.5 eV less than a lone one in r²SCAN+rVV10. Any one molecule's loss can relieve that, so a fast loss may only thin the layer."]}}, "notes_on_the_results": {"doubts": ["At 200 °C, with the inhibitor at 100 Pa and what it gives off at 0.1 Pa, this layer's free energy is about 0.3 eV a cell above that of a layer of 2 molecules, by r²SCAN+rVV10 and a lone molecule's thermal terms. So it would fill only with more of the inhibitor, or less of that gas."]}}}, "precursor_on_a_full_layer": {"TiN(100)": {"cell": "1.78 nm², with 220 atoms in the slab and its layer, 2×2 k-points and a cutoff of 510 eV", "whole_molecule": {"held_by": "bonding of its Cl to the face's Ti and bonding of its Mo to an inhibitor's S", "shortest_distances_Å": {"its Cl to the face's Ti": 2.42, "its Mo to an inhibitor's S": 2.5}, "height_of_its_Mo_above_the_undisturbed_layer's_highest_heavy_atom_Å": -1.8, "bader_charge_of_the_bound_molecule_e": -1.25, "binding_energy_eV": {"r²SCAN+rVV10": -3.14, "rev-vdW-DF2": -2.45, "optB88-vdW": -2.78, "spread": "0.69 eV (22%)"}, "vibrations": "estimated", "desorption": {"log10_prefactor_per_second_at_400_C": 19.3, "log10_rate_constant_per_second": {"r²SCAN+rVV10": [-10.1, -3.6, 0.6], "rev-vdW-DF2": [-3.5, 1.6, 4.8], "optB88-vdW": [-6.7, -0.9, 2.8], "spread": [6.6, 5.2, 4.2]}}}, "fastest_reaction_by_r²SCAN+rVV10_at_400_C": {"equation": "[C₆H₅S]* + MoCl₅ → Cl* + [C₆H₅S]MoCl₄*, where the inhibitor's group is in square brackets", "doubts": ["Some of these results are doubtful; see the notes after them."], "sort": "an attack at the S that anchors the inhibitor, with a ligand going to the face's Ti", "vibrations": "estimated", "notes_on_the_results": {"doubts": ["A constrained structure stands in for its transition state, so its rate is rough. By r²SCAN+rVV10 at 400 °C its product mostly falls back, so its rate rests on the assumed further step, and would be higher if that is quicker.", "No top was located before its product, and none is given. A constrained structure beyond that product stands in for one in its rates, which would be about the same without it.", "The surface without what leaves was built afresh from the undisturbed layer, which gave a lower form than the search's own. No path to that form was searched.", "In that form its ligand is on a like atom near the one that its path reached."]}}}, "Al₂O₃": {"note": "These take the layer as given, though r²SCAN+rVV10 doesn't show it to stay at 250 or 400 or 550 °C.", "cell": "1.11 nm², with 141 atoms in the slab and its layer, 1×1 k-points and a cutoff of 540 eV", "doubts": ["Some of these results are doubtful; see the notes after them."], "not_searched": ["The products of scission of its Mo–Cl bond didn't keep their bonds as DFT relaxed them."], "whole_molecule": {"held_by": "bonding of its Mo to an inhibitor's S", "shortest_distances_Å": {"its Mo to an inhibitor's S": 2.45}, "height_of_its_Mo_above_the_undisturbed_layer's_highest_heavy_atom_Å": -2.0, "bader_charge_of_the_bound_molecule_e": -0.52, "binding_energy_eV": {"r²SCAN+rVV10": -1.68, "rev-vdW-DF2": -1.49, "optB88-vdW": -1.79, "HSE06-D3(BJ)": -1.84, "spread": "0.35 eV (21%)"}, "vibrations": "estimated", "desorption": {"log10_prefactor_per_second_at_400_C": 17.7, "log10_rate_constant_per_second": {"r²SCAN+rVV10": [2.0, 5.5, 7.7], "rev-vdW-DF2": [3.8, 6.9, 8.9], "optB88-vdW": [0.9, 4.7, 7.0], "HSE06-D3(BJ)": [0.5, 4.3, 6.7], "spread": [3.3, 2.6, 2.2]}}}, "notes_on_the_results": {"doubts": ["D3's coefficients for Mo switch near these structures, by a step of about 0.14 eV for each such atom, so HSE06-D3(BJ)'s values are less sure."]}}}, "precursor_on_a_layer_with_one_molecule_missing": {"TiN(100)": {"cell": "1.78 nm², with 208 atoms in the slab and its layer, 2×2 k-points and a cutoff of 510 eV", "doubts": ["Some of these results are doubtful; see the notes after them."], "not_searched": ["No further reaction was searched, since in the learned potential the precursor reacts freely with the face itself."], "whole_molecule": {"held_by": "bonding of its Cl to the face's Ti and bonding of its Mo to the face's N", "shortest_distances_Å": {"its Cl to the face's Ti": 2.42}, "height_of_its_Mo_above_the_undisturbed_layer's_highest_heavy_atom_Å": -1.1, "bader_charge_of_the_bound_molecule_e": -1.45, "binding_energy_eV": {"r²SCAN+rVV10": -5.43, "rev-vdW-DF2": -4.8, "optB88-vdW": -4.98, "spread": "0.63 eV (12%)"}, "vibrations": "estimated", "desorption": {"log10_prefactor_per_second_at_400_C": 19.3, "log10_rate_constant_per_second": {"r²SCAN+rVV10": [-32.2, -20.7, -13.4], "rev-vdW-DF2": [-26.1, -16.0, -9.6], "optB88-vdW": [-27.9, -17.4, -10.7], "spread": [6.1, 4.7, 3.8]}}}, "fastest_reaction_by_r²SCAN+rVV10_at_400_C": {"equation": "MoCl₅ → MoCl₄* + Cl*", "doubts": ["Some of these results are doubtful; see the notes after them."], "sort": "scission of its Mo–Cl bond", "lengths_at_its_top_Å": {"Mo–Cl, parting": 3.57}, "reaction_energy_eV": {"r²SCAN+rVV10": -4.56, "rev-vdW-DF2": -4.11, "optB88-vdW": -4.31, "spread": "0.45 eV (10%)"}, "vibrations": "from the clean face and estimated", "log10_prefactor_per_second_at_400_C": 13.2, "notes_on_the_results": {"doubts": ["By r²SCAN+rVV10 at 400 °C its product mostly falls back, so its rate rests on the assumed further step, and would be higher if that is quicker.", "Its saddle wasn't followed down to the reactants and the products.", "The search moved inhibitors by up to 2.1 Å across the face, and the energies include that. No barrier to those moves was calculated, so the layer may block more than this shows."]}}, "other_reactions": [{"equation": "MoCl₅ → its products* (Mo–Cl parted)", "doubts": ["Some of these results are doubtful; see the notes after them."], "r²SCAN+rVV10": {"reaction_energy_eV": -2.6}, "notes_on_the_results": {"doubts": ["No barrier was found.", "At 400 °C its product mostly falls back.", "That nothing hinders its way from the gas is the learned potential's finding alone."]}}], "notes_on_the_results": {"doubts": ["The search moved inhibitors by up to 2.0 Å across the face, and the energies include that. No barrier to those moves was calculated, so the layer may block more than this shows."]}}, "Al₂O₃": {"note": "These take the layer as given, though r²SCAN+rVV10 doesn't show it to stay at 250 or 400 or 550 °C.", "cell": "1.11 nm², with 131 atoms in the slab and its layer, 1×1 k-points and a cutoff of 540 eV", "whole_molecule": {"held_by": "bonding of its Mo to an inhibitor's S and hydrogen bonding of its Cl to the face's H", "shortest_distances_Å": {"its Cl to the face's H": 2.2, "its Mo to an inhibitor's S": 2.6}, "height_of_its_Mo_above_the_undisturbed_layer's_highest_heavy_atom_Å": -1.4, "bader_charge_of_the_bound_molecule_e": -0.35, "binding_energy_eV": {"r²SCAN+rVV10": -1.69, "rev-vdW-DF2": -1.55, "optB88-vdW": -1.83, "HSE06-D3(BJ)": -1.86, "spread": "0.31 eV (18%)"}, "vibrations": "estimated", "desorption": {"log10_prefactor_per_second_at_400_C": 17.4, "log10_rate_constant_per_second": {"r²SCAN+rVV10": [2.5, 5.8, 7.9], "rev-vdW-DF2": [3.8, 6.9, 8.8], "optB88-vdW": [1.1, 4.7, 7.0], "HSE06-D3(BJ)": [0.9, 4.6, 6.9], "spread": [2.9, 2.3, 1.9]}}}, "fastest_reaction_by_r²SCAN+rVV10_at_400_C": {"equation": "[C₆H₅S]* + MoCl₅ → Cl* + [C₆H₅S]MoCl₄, where the inhibitor's group is in square brackets", "doubts": ["Some of these results are doubtful; see the notes after them."], "sort": "an attack at the S that anchors the inhibitor, with a ligand going to the face's Al", "lengths_at_its_top_Å": {"Mo–Cl, parting": 2.54, "Mo–S, forming": 2.39, "Cl–Al, forming": 2.73}, "reaction_energy_with_the_by_product_in_the_gas_eV": {"r²SCAN+rVV10": -0.73, "rev-vdW-DF2": -0.71, "optB88-vdW": -0.59, "HSE06-D3(BJ)": -0.6, "spread": "0.14 eV (19%)"}, "desorption_barrier_of_the_by_product_eV": {"r²SCAN+rVV10": 0.86, "rev-vdW-DF2": 0.74, "optB88-vdW": 1.07, "HSE06-D3(BJ)": 1.12, "spread": "0.38 eV (44%)"}, "vibrations": "estimated", "log10_prefactor_per_second_at_400_C": 13.2, "notes_on_the_results": {"doubts": ["Its saddle is so flat that the precursor's and the reacting atoms' vibrations show no unstable mode, so it may be only a shoulder."]}}, "other_reactions": [{"equation": "MoCl₅ → MoCl₄* + Cl*", "r²SCAN+rVV10": {"reaction_energy_eV": -1.26}, "notes_on_the_results": {"doubts": ["At 400 °C its product mostly falls back."]}}, {"equation": "O–H* + MoCl₅ → O–MoCl₄* + HCl", "r²SCAN+rVV10": {"reaction_energy_with_the_by_product_in_the_gas_eV": -0.52}}]}}, "comparison": {"about": "These are calculated steps on ideal slabs, and no forecast of whether or where a film grows, even where the methods agree. A rule that we built on such steps called 22 of 50 published cases of selective deposition rightly (44%), where always saying “no selectivity” gets 25. What follows comes from the same states as the rates above. The precursor's uptake is how often an empty site gains it for at least a second. Where the bound molecule stays that long, every collision is assumed to count, less any that a calculated saddle before that state turns back. Otherwise it's the collisions times the chance of its likeliest reaction that leaves its central atom there. It has a range where a product can fall back or carry that atom off, or where the whole molecule, if it ignored its neighbours, would fill most sites but leaves within a second, as the further step that uses that state up takes a second or no time. Where r²SCAN+rVV10 has a by-product leave within that second, its calculated exit is the further step, and gives no range. By our own criterion the inhibitor stays where a lone molecule takes the layer's form within 100 s at 100 Pa, and then can't return to the gas within a second. A form that loses an H to a metal, or an acidic one to a bare metallic nitride's N or a metal's adsorbed O (whose hop to the metal is assumed), stays instead unless it's over 0.2 eV uphill in free energy, with that H adsorbed or gone as H₂ at 0.1 Pa, and always where we lack the H's energy. The layer is then taken to be complete, unless heat removes one of its molecules, or takes one over the top of a scission on a metal (other than a β hydrogen's), within a second, which may only thin it, and the precursor then has no rate. Nor has it where a form that wouldn't last crosses such a top, or loses one of two fragments other than H, sooner than it returns to the gas. Otherwise, where no form stays the surface is taken to be clean, though a few molecules may still break there, and where only another form does, whose layer wasn't calculated, the precursor has no rate. A layer is full by our own cut-off on what a further molecule gains, and a missing molecule's site is as it was before the inhibitor came. Further bonds, cross-links and reactions of a molecule's leftover ligands are left out, and only a few sorts of loss were searched. A form that has given off a by-product is assumed not to return, though on a hydroxylated oxide it might, by taking a neighbouring OH's proton.", "the_inhibitor's_fate": {"TiN(100)": {"note": "These leave out its decomposition, which has no calculated rate.", "r²SCAN+rVV10": ["stays unless it decomposes", "stays unless it decomposes", "stays unless it decomposes"], "rev-vdW-DF2": ["stays unless it decomposes", "stays unless it decomposes", "stays but may not fill its layer"], "optB88-vdW": ["stays unless it decomposes", "stays unless it decomposes", "stays unless it decomposes"]}, "Al₂O₃": {"r²SCAN+rVV10": ["thins or decomposes", "thins or decomposes", "thins or decomposes"], "rev-vdW-DF2": ["thins or decomposes", "thins or decomposes", "thins or decomposes"], "optB88-vdW": ["thins or decomposes", "thins or decomposes", "thins or decomposes"], "HSE06-D3(BJ)": ["thins or decomposes", "thins or decomposes", "thins or decomposes"], "ωB97M-V": ["thins or decomposes", "thins or decomposes", "thins or decomposes"]}}, "log10_of_the_precursor's_uptake_on_TiN(100)_over_that_on_Al₂O₃": {"without the inhibitor": {"r²SCAN+rVV10": [0.0, 0.0, 0.0], "rev-vdW-DF2": [0.0, 0.0, 0.0], "optB88-vdW": [0.0, 0.0, 0.0], "spread": [0.0, 0.0, 0.0]}}, "at_400_C": {"the inhibitor": "By r²SCAN+rVV10, on TiN(100) the inhibitor stays unless it decomposes, and on Al₂O₃ it thins or decomposes. On TiN(100) the layer's form lasts only if the H that it loses is carried off. On TiN(100) no rate is given for the layer's loss by heat. On Al₂O₃ heat removes a better-held molecule of the layer in about 10^-12 s (C₆H₅S* + H* → PhSH, +0.6 eV). What that leaves can differ from the calculated gap.", "without the inhibitor": "By r²SCAN+rVV10, on TiN(100) the precursor binds by 6.6 eV and stays, and is assumed to be taken up at every collision, which is an upper limit, as any barrier on its way in is left out. On Al₂O₃ the precursor is taken up by reacting (O–H* + MoCl₅ → O–MoCl₄* + HCl), at about 10^4 s⁻¹. On Al₂O₃ part of that reaction's way has no calculated top, so the rate may be too high. Its calculated uptake is within tenfold on the two by all 3 methods. It's over 1 s⁻¹ on both by all 3 methods."}}, "run_times": {"about": "Measured hours of all the calculations that this pair draws on, most of which other records share. A card is a GPU.", "programs": ["dft", "dft", "PET-MAD-S 1.6.0", "dft-python", "simple-dftd3 1.7"], "r²SCAN+rVV10": {"core_hours": 1591.4}, "rev-vdW-DF2": {"core_hours": 159.2}, "optB88-vdW": {"core_hours": 206.18}, "HSE06-D3(BJ)": {"core_hours": 47.22, "card_hours": 0.17}, "ωB97M-V": {"core_hours": 12.23, "card_hours": 0.19}, "searches, and other runs": {"core_hours": 755.71, "card_hours": 0.34}}}